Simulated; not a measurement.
{"formula": "InS", "space_group": "R3m", "property": "Seebeck coefficient against doping and temperature", "of": {"carriers": "electrons"}, "method": {"name": "Boltzmann equation at a constant relaxation time, on HSE06's bands with spin–orbit coupling, as our own script fitted them to its levels and r²SCAN's", "program": "The DFT code and BoltzTraP2 26.3.1", "known_error": "In our only tests with gaps over 1 eV in r²SCAN, on three oxides and TiCoSb, whose gaps reach 2.2 eV, it fell short of all 14 measured coefficients, typically by a third. Our checks add no k-points between the lines that a note describes, so a value can occasionally be off by several times what they show, above all where many bands cross near an edge, as in a supercell."}, "notes": ["Each mass is that of one parabolic band with as many electrons and the same conductivity or Seebeck coefficient.", "The values without an axis are for grains of all orientations side by side.", "While one sign of carrier conducts, the coefficient depends on how the relaxation time changes with energy, and not on its length. The second set of values has scattering in proportion to the density of states, which in doped crystals missed measurements by more, nearly always falling short, and sometimes had the wrong sign.", "Doping only moves the Fermi level in the static crystal's bands, which is crude at 10²¹ per cm³. Phonon drag and polarons are left out, and whether the crystal can be so doped or so heated isn't calculated.", "The remaining notes are on the crystal's structure and ground state.", "The gap in r²SCAN+rVV10 is typically 20 to 30% too narrow, by our tests."], "caution": "Some of these results are doubtful; see the notes after them.", "values": {"net_doping_per_cm3": [1e+18, 1e+19, 1e+20, 1e+21], "seebeck_coefficient_microvolt_per_K": {"300 K": [-278, -110, -29, null], "600 K": [-369, -184, -68, null], "900 K": [-432, -242, -116, null]}, "seebeck_coefficient_with_scattering_by_density_of_states_microvolt_per_K": {"300 K": [-232, -74, -9, null], "600 K": [-316, -134, -13, null], "900 K": [-367, -178, -27, null]}, "seebeck_coefficient_by_axis_microvolt_per_K": {"a": {"300 K": [-280, -111, -30, null], "600 K": [-371, -186, -70, null], "900 K": [-435, -246, -122, null]}, "c": {"300 K": [-277, -108, -27, null], "600 K": [-366, -180, -62, null], "900 K": [-425, -235, -103, null]}}, "conductivity_over_relaxation_time_1e18_per_ohm_m_s": {"300 K": [0.15, 1.4, 11, null], "600 K": [0.14, 1.3, 11, null], "900 K": [0.13, 1.2, 9.8, null]}, "conductivity_over_relaxation_time_by_axis_1e18_per_ohm_m_s": {"a": {"300 K": [0.14, 1.3, 11, null], "600 K": [0.13, 1.3, 10, null], "900 K": [0.12, 1.2, 9.8, null]}, "c": {"300 K": [0.16, 1.5, 11, null], "600 K": [0.15, 1.4, 11, null], "900 K": [0.14, 1.3, 9.8, null]}}, "undoped_seebeck_coefficient_microvolt_per_K": {"900 K": -392}, "undoped_seebeck_coefficient_with_scattering_by_density_of_states_microvolt_per_K": {"900 K": -886}, "undoped_seebeck_coefficient_by_axis_microvolt_per_K": {"a": {"900 K": -788}, "c": {"900 K": 28}}, "undoped_conductivity_over_relaxation_time_1e18_per_ohm_m_s": {"900 K": 0.00015}, "undoped_conductivity_over_relaxation_time_by_axis_1e18_per_ohm_m_s": {"a": {"900 K": 0.00012}, "c": {"900 K": 0.00022}}, "undoped_carriers_of_each_sign_per_cm3": {"900 K": 860000000000000.0}, "fermi_level_above_the_conduction_band_bottom_eV": {"300 K": [-0.01, 0.08, 0.36, null], "600 K": [-0.09, 0.05, 0.34, null], "900 K": [-0.19, 0.01, 0.3, null]}, "conductivity_mass_in_electron_masses": {"300 K": [0.19, 0.2, 0.26, null], "600 K": [0.21, 0.21, 0.27, null], "900 K": [0.22, 0.23, 0.29, null]}, "seebeck_mass_in_electron_masses": {"300 K": [0.18, 0.19, 0.21, null], "600 K": [0.19, 0.19, 0.25, null], "900 K": [0.21, 0.21, 0.31, null]}, "highest_power_factor_over_relaxation_time_1e10_W_per_m_K2_s": {"300 K": 2.0, "600 K": 12, "900 K": 29}, "doping_at_that_power_factor_per_cm3": {"300 K": 2e+20, "600 K": 2e+20, "900 K": 3e+20}, "seebeck_coefficient_at_that_power_factor_microvolt_per_K": {"300 K": -34, "600 K": -76, "900 K": -111}, "with_a_coefficient_of_at_least_100_microvolt_per_K": {"highest_power_factor_over_relaxation_time_1e10_W_per_m_K2_s": {"300 K": 1.7, "600 K": 4.8}, "doping_at_that_power_factor_per_cm3": {"300 K": 7e+18, "600 K": 2e+19}, "seebeck_coefficient_at_that_power_factor_microvolt_per_K": {"300 K": -134, "600 K": -132}}, "gap_of_these_bands_eV": 1.65}, "structure": {"cell": {"a": 3.869, "c": 24.354}, "sites": [["In", "3a", 0, 0, 0], ["In", "3a", 0, 0, 0.1146], ["S", "3a", 0, 0, 0.2853], ["S", "3a", 0, 0, 0.4959]], "relaxed_in": "r²SCAN+rVV10", "starting_structure": "a calculated one from the Open Quantum Materials Database"}, "ground_state": {"method": "r²SCAN+rVV10", "program": "dft", "energy_above_hull_meV_per_atom": 14, "magnetic_order": "none"}, "notes_on_the_results": {"notes": ["The bands are r²SCAN's, corrected by a fit to HSE06's own levels at 60 k-points. Near the edges the fit misses a point that is left out of it by about 1 meV, on average.", "The bands have a gap of 1.65 eV, against a gap of 1.24 eV in r²SCAN with spin–orbit coupling.", "Within 0.3 eV of their bottom, the conduction bands have minima at the zone-boundary point k = (0, 0, 1.5) (one valley). Here k is in the reciprocal axes of the conventional cell. Valleys with a barrier of under 15 meV between them count as one. Where two bands cross, the interpolation can make the crossing look like a valley.", "The sums count the calculated bands' states within 1.2 eV of the band edges, with BoltzTraP2's limit on the Fermi function's argument (fd._FD_XMAX) set to 60. For the second set, our script finds the mean squared velocity at each energy in bins of 0.005 meV, on up to eight randomly shifted k-meshes.", "BoltzTraP2 interpolated the bands from 531 k-points that symmetry leaves distinct, and misses further points near the edges by about 1 meV. The crystal's lattice planes lie up to 8.1 Å apart, so each k-point near a band edge was put on a line of 12 across the zone, at right angles to those planes. As a check, the sums were repeated with lines of half as many, and with a Fourier series that is smoother from one line to the next, each time with other random shifts. That changes the given tables of Seebeck coefficients and conductivities by 1% or less, with a coefficient's size taken as at least 86 μV/K and at most 500.", "The undoped values hang on the gap, and the coefficient above all on the assumption that electrons and holes have the same relaxation time. At 900 K they hold only for a perfect crystal, since a real one's defects can outnumber so few carriers. At 300 and 600 K so few carriers cross the gap that they aren't given.", "A null Seebeck coefficient at one doping is where the Fermi level would lie over 0.5 eV beyond the gap, which wasn't calculated.", "The highest power factor is sought among the dopings of 10¹⁷ to 10²¹ per cm³ that give the coefficient the carriers' own sign, and leave the Fermi level within 0.5 eV of the gap. At 300, 600 and 900 K it is still rising at one of those limits. At 300 and 600 K its coefficient is under 100 μV/K in size, so the carriers' own conduction of heat would leave a poor thermoelectric.", "The remaining notes are on the crystal's structure and ground state.", "The crystal lies 14 meV per atom above another structure of this formula, a measured one (COD 1540925) in space group Pnnm."]}, "run_times": {"this_property": ["r²SCAN single point, 2 runs (4 atoms): 6 s (100 k-points) and 9 s (432 k-points) on 4 vCPUs (AMD EPYC).", "r²SCAN single point with band energies, 2 runs (4 atoms, 100 k-points): 6 s (bands at 3 k-points) and 9 s (bands at 82 k-points) on 4 vCPUs (AMD EPYC).", "r²SCAN+SOC single point with band energies, 5 runs (4 atoms, 100 k-points): from 8 s (bands at 12 k-points) to 26 s (bands at 62 k-points) on 4 vCPUs (Intel Xeon), summing to 70 s.", "r²SCAN+SOC single point with band energies (4 atoms, 100 k-points, bands at 96 k-points): 15 s on 16 vCPUs (Intel Xeon).", "Gaussian-process model of a hybrid's correction to the bands, 3 runs: 1 s each on 4 vCPUs (AMD EPYC), summing to 3 s.", "HSE06+SOC single point with band energies, 2 runs (4 atoms, 81 k-points, light settings): 83 s (bands at 20 k-points) and 90 s (bands at 28 k-points) on 16 vCPUs (Intel Xeon).", "r²SCAN+SOC single point with band energies, 2 runs (4 atoms, 100 k-points): 23 s (bands at 180 k-points) and 24 s (bands at 179 k-points) on 16 vCPUs (Intel Xeon).", "BoltzTraP2, band interpolation and Boltzmann transport, 3 runs (4 atoms, 4 bands): from 42 s (531 irreducible k-points) to 87 s (405 irreducible k-points) on 4 vCPUs (AMD EPYC), summing to 3.5 min.", "BoltzTraP2, band interpolation and search for valleys (4 atoms, 4 bands, 178 irreducible k-points): 47 s on 4 vCPUs (AMD EPYC).", "Together these used 87 vCPU-minutes."]}}